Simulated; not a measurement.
{"formula": "Cs2CeSe2I2", "space_group": "I4/mmm", "property": "band gap", "method": {"name": "HSE06, without phonons or spin–orbit coupling, but for the values that name the coupling", "program": "dft", "known_error": "In our three tests on gaps that end in an empty f level, HSE06 without spin–orbit coupling lay 0 to 1.1 eV above the measured optical gap."}, "notes": ["The change that spin–orbit coupling makes to the gap is from HSE06 made self-consistent with it.", "Coordinates of k are in the reciprocal axes of the conventional cell.", "The remaining notes are on the crystal's structure and ground state.", "r²SCAN leaves the 4f electron of trivalent Ce at the Fermi level, which can make an insulator a metal. A partly filled 4f shell has several states in r²SCAN, and a calculation can end in one that is up to 0.1 eV per atom above the lowest.", "The ground state's two gaps alone don't show whether spin–orbit coupling has inverted the bands."], "caution": "The crystal's structure or ground state is in some doubt; see the notes after the results.", "structure": {"cell": {"a": 5.563, "c": 19.047}, "sites": [["Cs", "4e", 0, 0, 0.3677], ["Ce", "2a", 0, 0, 0], ["Se", "4c", 0, 0.5, 0], ["I", "4e", 0, 0, 0.1654]], "relaxed_in": "r²SCAN+rVV10", "starting_structure": "a calculated one from the Alexandria database"}, "values": {"band_gap_eV": 0.94, "gap_type": "direct", "valence_top_at": "zone-boundary point k = (0.5, 0.5, 0)", "conduction_bottom_at": "zone-boundary point k = (0.5, 0.5, 0)", "least_direct_gap_eV": 0.94, "band_gap_with_spin_orbit_eV": 0.75, "least_direct_gap_with_spin_orbit_eV": 0.75}, "ground_state": {"method": "r²SCAN+rVV10", "program": "dft", "energy_above_hull_meV_per_atom": 106, "band_gap_eV": 0.34, "band_gap_with_spin_orbit_eV": 0.23, "magnetic_order": "none"}, "notes_on_the_results": {"notes": ["The remaining notes are on the crystal's structure and ground state.", "Its Ce comes out tetravalent, with no moment, which is doubtful in a compound without N, O, F or Cl: in our tests Ce was trivalent in all 30 such compounds that had a gap and a measured structure, though most of their formulas ask for that. So the real crystal, if it exists, may have moments on Ce, and then a narrower gap or none, whatever the method's usual error."]}, "run_times": {"this_property": ["HSE06 single point with band energies, 2 runs (7 atoms): 95 s (75 k-points, bands at 4 k-points) and 3.3 min (32 k-points, bands at 2 k-points) on 16 vCPUs (Intel Xeon).", "HSE06 single point, 2 runs (7 atoms): 28 s (32 k-points) and 44 s (75 k-points) on 16 vCPUs (Intel Xeon).", "HSE06+SOC single point (7 atoms, 32 k-points): 3.1 min on 16 vCPUs (Intel Xeon).", "HSE06+SOC single point with band energies (7 atoms, 32 k-points, bands at 4 k-points): 9.8 min on 16 vCPUs (Intel Xeon).", "Together these used 5.1 vCPU-hours."]}}